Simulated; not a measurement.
{"formula": "Sr2Cu4Ga3Al", "space_group": "P-4m2", "property": "relaxed structure and formation energy", "method": {"name": "r²SCAN", "program": "dft", "known_error": "On alloys and other crystals with few anions or none in our tests, it missed measured formation enthalpies by 0.05 eV per atom and volumes by 1.5% on average. Its competing phases and elements may have used any of our builds. Put on one zero, their energies agreed within 0.13 meV per atom in nine of ten, but about one magnetic run in fifty ended in another state."}, "notes": ["A learned potential took the relaxation's first steps, and DFT finished it. No distortion of lower symmetry was looked for, except any that an order of spins or orbitals brings, so the crystal may be unstable against one.", "The hull is built from a list of measured and predicted phases of these elements, in the same method. Most of those were relaxed by a learned potential and then loosely by DFT, which in a few left the potential's cell as it was.", "In our tests the cohesive energies of 22 transition metals missed by 0.4 eV per atom on average, and a compound carries its elements' errors in proportion.", "The states at the Fermi level are averaged over about 0.1 eV.", "A label such as Cu1 counts that element's sites, in the structure's order.", "The formation energy is relative to fcc Sr (ferromagnetic in r²SCAN, unlike the real metal; the moments lower that metal by about 8 meV per Sr atom), fcc Cu, α-Ga and fcc Al.", "Our list of phases has no other structure of this formula, so none was compared."], "values": {"formation_energy_eV_per_atom": -0.3, "energy_above_hull_meV_per_atom": 71, "cohesive_energy_eV_per_atom": 3.43, "band_gap_eV": 0.0, "states_at_fermi_level_per_eV_per_atom": 0.48, "unenhanced_sommerfeld_coefficient_mJ_per_K2_per_mol_of_atoms": 1.12, "density_g_per_cm3": 5.88, "volume_Å3_per_atom": 18.81, "magnetic_order": "none", "dimensions_of_bonding": 3, "is_polar": false, "nearest_neighbours_Å": {"Cu–Ga": 2.46, "Cu–Al": 2.52, "Sr–Cu": 3.28}, "neighbours": {"Sr": "8 Cu (4 at 3.28 and 4 at 3.31 Å), 6 Ga (4 at 3.29 and 2 at 3.38 Å) and 2 Al at 3.38 Å", "Cu1 and Cu2": "4 Ga at 2.46 Å, 4 Cu at 3.02 Å and 4 Sr at 3.31 Å [distorted cuboctahedron]", "Cu3": "3 Ga (2 at 2.52 and 1 at 2.59 Å), 2 Al at 2.52 Å and 4 Sr at 3.28 Å", "Ga1": "4 Cu at 2.52 Å, 4 Al at 3.02 Å and 4 Sr at 3.38 Å [distorted cuboctahedron]", "Ga2": "5 Cu (4 at 2.46 and 1 at 2.59 Å) and 4 Sr at 3.29 Å", "Al": "4 Cu at 2.52 Å, 4 Ga at 3.02 Å and 4 Sr at 3.38 Å [distorted cuboctahedron]"}, "shortest_distances_of_other_pairs_Å": {"Ga–Ga": 3.88}, "lowest_mixture_of_other_formulas": [{"formula": "SrGa2", "space_group": "P6/mmm", "share_of_atoms": 0.348, "formation_energy_eV_per_atom": -0.602, "structure_is_from": "the Materials Project"}, {"formula": "SrCu2Ga", "space_group": "R-3m", "share_of_atoms": 0.272, "formation_energy_eV_per_atom": -0.279, "structure_is_from": "the Materials Project"}, {"formula": "SrCu9Al4", "space_group": "I4/mcm", "share_of_atoms": 0.224, "formation_energy_eV_per_atom": -0.254, "structure_is_from": "Alexandria"}, {"formula": "Cu10Al3", "space_group": "P6_3/m", "share_of_atoms": 0.156, "formation_energy_eV_per_atom": -0.188, "structure_is_by_analogy": true}], "energy_above_that_mixture_meV_per_atom": 71}, "structure": {"cell": {"a": 4.268, "c": 10.324}, "sites": [["Sr", "2g", 0, 0.5, 0.2456], ["Cu", "1a", 0, 0, 0], ["Cu", "1b", 0.5, 0.5, 0], ["Cu", "2g", 0, 0.5, 0.6305], ["Ga", "1c", 0.5, 0.5, 0.5], ["Ga", "2g", 0, 0.5, 0.8817], ["Al", "1d", 0, 0, 0.5]], "relaxed_in": "r²SCAN", "before_relaxation": {"source": "a calculated one from the Alexandria database", "space_group": "P-4m2", "cell": {"a": 4.291, "c": 10.507}, "sites": [["Sr", "2g", 0, 0.5, 0.2458], ["Cu", "1a", 0, 0, 0], ["Cu", "1b", 0.5, 0.5, 0], ["Cu", "2g", 0, 0.5, 0.6315], ["Ga", "1c", 0.5, 0.5, 0.5], ["Ga", "2g", 0, 0.5, 0.8788], ["Al", "1d", 0, 0, 0.5]]}}, "notes_on_the_results": {"notes": ["No lower state came from starting with parallel spins."]}, "run_times": {"relaxation_and_ground_state": ["The learned potential PET-MAD, first guess at the structure, which DFT may not use (10 atoms): 18 s on 4 vCPUs (Intel Xeon).", "r²SCAN single point, 5 runs (10 atoms): from 24 s (192 k-points, light settings) to 55 s (486 k-points) on 4 vCPUs (Intel Xeon), summing to 3.5 min.", "r²SCAN relaxation (10 atoms, 196 k-points, 5 steps): 72 s on 4 vCPUs (Intel Xeon).", "r²SCAN single point with band energies (10 atoms, 256 k-points, bands at 126 k-points): 28 s on 16 vCPUs (Intel Xeon).", "Together these used 28 vCPU-minutes."]}}